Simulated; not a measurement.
{"formula": "ThRhAl", "space_group": "P-62m", "property": "plasma frequency and Fermi velocity", "method": {"name": "r²SCAN", "program": "The DFT code and BoltzTraP2 26.3.1", "known_error": "In our tests on 28 metals, its plasma frequencies missed the measured ones by 13% in the median and were mostly too high, most of all in the magnets Fe and FeSn, at 1.7 and 2.6 times the measured."}, "notes": ["BoltzTraP2 interpolated the bands from 108 irreducible k-points. The sums over the Fermi surface are at 300 K, without spin–orbit coupling. The plasma frequency is Drude's, unscreened. All electrons are taken to have one mean free path λ, which isn't calculated. Correlations that make electrons heavier are left out."], "structure": {"cell": {"a": 7.157, "c": 4.163}, "sites": [["Th", "3f", 0.4204, 0, 0], ["Rh", "1a", 0, 0, 0], ["Rh", "2d", "1/3", "2/3", 0.5], ["Al", "3g", 0.7732, 0, 0.5]], "relaxed_in": "r²SCAN", "starting_structure": "a calculated one from the Materials Project"}, "values": {"plasma_frequency_eV": 3.13, "rms_fermi_velocity_1e5_m_per_s": 3.79, "resistivity_times_mean_free_path_1e-16_ohm_m2": 19.8, "lowest_plasma_frequency_eV": 2.62, "highest_plasma_frequency_eV": 3.95, "resistivity_times_mean_free_path_along_best_axis_1e-16_ohm_m2": 12.7, "resistivity_times_mean_free_path_along_worst_axis_1e-16_ohm_m2": 27.5}, "ground_state": {"method": "r²SCAN", "program": "dft", "energy_above_hull_meV_per_atom": 0, "magnetic_order": "none"}, "notes_on_the_results": {"notes": ["The plasma frequency is 2.62 eV in the ab plane and 3.95 along c, with a root mean square of 3.13. On their own k-mesh, these sums have 0.54 states per eV and atom at the Fermi level.", "The resistivity times λ is 27.5 × 10⁻¹⁶ Ω m² in the ab plane and 12.7 along c, with a harmonic mean of 19.8."]}, "run_times": {"this_property": ["r²SCAN single point with band energies, 2 runs (9 atoms, 360 k-points): 42 s (bands at 48 k-points) and 58 s (bands at 108 k-points) on 4 vCPUs (AMD EPYC).", "r²SCAN single point with band energies (9 atoms, 360 k-points, bands at 320 k-points): 19 s on 16 vCPUs (AMD EPYC).", "BoltzTraP2, band interpolation and Boltzmann transport, 2 runs (9 atoms, 7 bands): 4 s (48 irreducible k-points) and 4 s (108 irreducible k-points) on 4 vCPUs (AMD EPYC).", "Together these used 12 vCPU-minutes."]}}